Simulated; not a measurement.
{"formula": "CaCuN", "space_group": "P4_2/mmc", "property": "point defect", "of": {"defect": "Cu vacancy"}, "method": {"name": "r²SCAN supercell at one k-point, searched from several starting structures in PBEsol, corrected for its size, and set against HSE06's band edges", "program": "VASP 6.6.1, with our DFT code for the band edges and the permittivity, and pydefect 0.10.1 for the correction"}, "notes": ["Charges from +1 to −1 were calculated, in a supercell of 48 atoms whose images lie 10.0 Å apart. There, at one mean-value k-point, away from Γ, VASP relaxed eight defect structures with PBEsol, and then, with r²SCAN, the best at each charge that the defect held. A relaxation stops, often at its first step in the second functional, once it is predicted to gain under 4 meV more in the first or 8 meV in the second, and that gain is counted. One that runs out of steps may have up to 50 meV left. The size correction (after Kumagai and Oba) uses a static permittivity of 12.2 to 17.6 by axis, from our DFT code's perturbation theory with r²SCAN. That functional gives this crystal a direct gap of only 0.51 eV, so the permittivity is a rough one, from a coarse k-mesh that avoids the points of high symmetry.", "N₂ is taken as no richer than at 1000 K and 1 bar, and all else is at 0 K."], "caution": "Some of these results are doubtful; see the notes after them.", "values": {"host_band_gap_eV": 1.38, "stable_charges": [0, -1], "transition_levels": [{"charges": "0/-1", "above_valence_band_eV": 0.08, "below_conduction_band_eV": 1.31, "kind": "shallow acceptor"}], "formation_energy_with_fermi_level_at_valence_band_top_eV": {"0": 2.09, "-1": 2.17}, "formation_energy_with_fermi_level_in_mid_gap_eV": 1.47, "growth_for_these_energies": {"favours_the_defect": "most", "chemical_potentials_from_elements_at_0_K_eV": {"Cu": -0.02}, "in_equilibrium_with": ["N₂ gas at 1000 K and 1 bar", "solid Ca₅Cu₂N₄ from the Materials Project"]}, "opposite_growth": {"chemical_potentials_from_elements_at_0_K_eV": {"Cu": 0.0}, "in_equilibrium_with": ["elemental Cu"], "adds_to_formation_energy_eV": 0.02}}, "structure": {"cell": {"a": 3.667, "c": 6.755}, "sites": [["Ca", "2e", 0, 0, 0.25], ["Cu", "2b", 0.5, 0.5, 0], ["N", "2c", 0, 0.5, 0]], "relaxed_in": "r²SCAN", "starting_structure": "a calculated one from the Alexandria database"}, "ground_state": {"method": "r²SCAN", "program": "our DFT code", "energy_above_hull_meV_per_atom": 0, "magnetic_order": "none"}, "notes_on_the_results": {"notes": ["Aligned by the mean electrostatic potential, HSE06's valence-band top lies 0.73 eV below r²SCAN's, and its conduction-band bottom 0.15 eV above r²SCAN's, whose gap is 0.50 eV with the supercell's settings. Unless it is said below, a deep level stays put while those edges move, so its depth changes by that edge's shift.", "The level (0/−1) is shallow: no deeper state of its hole was found by a search that began in PBEsol, and a hydrogen-like model with a calculated band mass of 1.4 free-electron masses binds it by roughly 0.078 eV.", "At a charge of −1, its 2 nearest N (at first 1.83 Å away) move about 0.05 Å outwards.", "With the Fermi level at the valence-band top, the formation energy is 3.06 eV at a charge of +1. By these runs that charge is never stable, and in a larger cell the defect may not keep it.", "The remaining notes are on the crystal's structure and ground state.", "In r²SCAN, a gap as narrow as this crystal's is often half the real one, or less."], "on_the_method": {"known_error": "This sort of defect wasn't checked systematically, but donors' levels deeper than 0.1 eV were 0.4 eV from measured ones on average, and anion vacancies' 0.6 eV; formation energies were 0.5 eV off for Schottky and Frenkel pairs, nearly all in halides, and a like calculation of neutral oxygen vacancies was 0.8 eV off."}}, "run_times": {"this_property": ["Our DFT code, r²SCAN single point (6 atoms, 100 k-points): 5 s on 4 vCPUs (Intel Xeon).", "Our DFT code, HSE06 single point with band energies (6 atoms, 216 k-points, bands at 2 k-points): 54 s on 16 vCPUs (Intel Xeon).", "Our DFT code, r²SCAN single point with band energies (6 atoms, 216 k-points, bands at 4 k-points): 5 s on 4 vCPUs (Intel Xeon).", "Our DFT code, r²SCAN DFPT permittivity and Born charges with their ground state (6 atoms, 108 k-points): 2.1 min on 4 vCPUs (Intel Xeon).", "Our DFT code, r²SCAN DFPT Γ-point phonons with their ground state (6 atoms, 108 k-points): 4.4 min on 4 vCPUs (Intel Xeon).", "pydefect, finite-size charge corrections, 7 runs: 2 to 3 s each on 4 vCPUs (AMD EPYC), summing to 16 s.", "Its runs, timed or not, include those on the perfect crystal, and any on an element, but not those behind its hull of competing phases."]}}